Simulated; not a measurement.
{"formula": "ScHfGa2", "space_group": "Amm2", "property": "relaxed structure and formation energy", "method": {"name": "r²SCAN", "program": "dft", "known_error": "On alloys and other crystals with few anions or none in our tests, it missed measured formation enthalpies by 0.05 eV per atom and volumes by 1.5% on average. Its competing phases and elements may have used any of our builds. Put on one zero, their energies agreed within 0.13 meV per atom in nine of ten, but about one magnetic run in fifty ended in another state."}, "notes": ["A learned potential took the relaxation's first steps, and DFT finished it. No distortion of lower symmetry was looked for, except any that an order of spins or orbitals brings, so the crystal may be unstable against one.", "The values with spin–orbit coupling rest on a further run, with no atom moved. All the others leave it out.", "The hull is built from a list of measured and predicted phases of these elements, in the same method. Most of those were relaxed by a learned potential and then loosely by DFT, which in a few left the potential's cell as it was.", "In our tests the cohesive energies of 22 transition metals missed by 0.4 eV per atom on average, and a compound carries its elements' errors in proportion.", "The states at the Fermi level are averaged over about 0.1 eV.", "A label such as Ga1 counts that element's sites, in the structure's order.", "The formation energy is relative to hcp Sc (ferromagnetic in r²SCAN, unlike the real metal; the moments lower that metal by about 40 meV per Sc atom), hcp Hf and α-Ga.", "Our list of phases has no other structure of this formula, so none was compared."], "values": {"formation_energy_eV_per_atom": -0.62, "energy_above_hull_meV_per_atom": 24, "cohesive_energy_eV_per_atom": 4.64, "band_gap_eV": 0.0, "states_at_fermi_level_per_eV_per_atom": 0.61, "unenhanced_sommerfeld_coefficient_mJ_per_K2_per_mol_of_atoms": 1.43, "density_g_per_cm3": 7.89, "volume_Å3_per_atom": 19.09, "magnetic_order": "none", "formation_energy_with_spin_orbit_eV_per_atom": -0.619, "band_gap_with_spin_orbit_eV": 0.0, "states_at_fermi_level_with_spin_orbit_per_eV_per_atom": 0.61, "dimensions_of_bonding": 3, "is_polar": true, "nearest_neighbours_Å": {"Ga–Ga": 2.53, "Sc–Ga": 2.78, "Hf–Ga": 2.81}, "neighbours": {"Sc": "7 Ga (1 at 2.78, 4 at 2.81 and 2 at 3.02 Å) and 6 Hf (2 at 3.39 and 4 at 3.54 Å)", "Hf": "7 Ga (4 at 2.81, 1 at 2.82 and 2 at 2.99 Å), 6 Sc (2 at 3.39 and 4 at 3.54 Å) and 2 Hf at 3.79 Å", "Ga1": "2 Ga at 2.53 Å (97° apart), 3 Sc (1 at 2.78 and 2 at 3.02 Å) and 4 Hf at 2.81 Å", "Ga2": "2 Ga at 2.53 Å (97° apart), 4 Sc at 2.81 Å and 3 Hf (1 at 2.82 and 2 at 2.99 Å)"}, "shortest_distances_of_other_pairs_Å": {"Sc–Sc": 3.79}, "lowest_mixture_of_other_formulas": [{"formula": "HfGa", "space_group": "I4_1/amd", "share_of_atoms": 0.5, "formation_energy_eV_per_atom": -0.604, "structure_is_by_analogy": true}, {"formula": "ScGa", "space_group": "Cmcm", "share_of_atoms": 0.5, "formation_energy_eV_per_atom": -0.683, "structure_is_from": "the Materials Project"}], "energy_above_that_mixture_meV_per_atom": 24}, "structure": {"cell": {"a": 3.786, "b": 3.994, "c": 10.097}, "sites": [["Sc", "2a", 0, 0, 0], ["Hf", "2b", 0.5, 0, 0.2791], ["Ga", "2a", 0, 0, 0.7245], ["Ga", "2b", 0.5, 0, 0.5587]], "relaxed_in": "r²SCAN", "before_relaxation": {"source": "a calculated one from the Alexandria database", "space_group": "Amm2", "cell": {"a": 3.786, "b": 4.03, "c": 10.164}, "sites": [["Sc", "2a", 0, 0, 0], ["Hf", "2b", 0.5, 0, 0.2789], ["Ga", "2a", 0, 0, 0.7262], ["Ga", "2b", 0.5, 0, 0.5568]]}}, "notes_on_the_results": {"notes": ["The HfGa in the mixture lies 29 meV per atom below a measured form, which is in space group Pbcm (COD 1522450).", "No lower state came from starting with parallel or opposed spins."]}, "run_times": {"relaxation_and_ground_state": ["The learned potential PET-MAD, first guess at the structure, which DFT may not use (4 atoms): 11 s on 4 vCPUs (AMD EPYC).", "r²SCAN single point, 11 runs: from 8 s (4 atoms, 120 k-points, spin-polarised) to 36 s (8 atoms, 200 k-points, spin-polarised, light settings) on 4 vCPUs (AMD EPYC), summing to 3.4 min.", "r²SCAN relaxation (4 atoms, 480 k-points, 6 steps): 20 s on 4 vCPUs (AMD EPYC).", "r²SCAN relaxation (4 atoms, 2,880 k-points, 4 steps): 17 s on 16 vCPUs (AMD EPYC).", "r²SCAN single point with band energies (4 atoms, 576 k-points, bands at 462 k-points): 21 s on 4 vCPUs (AMD EPYC).", "r²SCAN single point with density of states (4 atoms, 2,048 k-points): 27 s on 4 vCPUs (AMD EPYC).", "r²SCAN+SOC single point with density of states (4 atoms, 2,048 k-points): 31 s on 16 vCPUs (AMD EPYC).", "Together these used 32 vCPU-minutes."]}}